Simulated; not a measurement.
{"series": "dissociative adsorption, as the crystal changes (reaction: Ga(CH₃)₃(g) → Ga(CH₃)₂* + CH₃*; face: (001)-β2(2×4); cover of the other sites: none; site: a threefold atom at the trench's edge and the dimer atom that it bears)", "what_changes": "the crystal", "about": "These values are gathered from the members' own records, and the series may have further members that aren't given here. A pair of members is compared in the methods that have both. The methods disagree on it if two put it in opposite orders, each by more than any stated margin, and it's otherwise too close to tell if one is within that margin. Signs are counted likewise. A percentage is null where the mean size is within the margin. Agreement between methods doesn't show that they're right.", "quantities": [{"quantity": "the adsorption energy, in eV", "methods_and_checks": ["Plane-wave PAW DFT on slabs in the DFT code, with no zero-point terms. A learned potential proposed the structures, r²SCAN+rVV10 converged them, and any other method is a single point on those. This sort of step missed our check against measurements. Against 3 measured activation energies of hydrides' and HCl's sticking on Si(001) and Ge(001), with zero-point terms added and the lowest of our mechanisms for each, r²SCAN+rVV10 was off by 0.33 eV on average (98% of their mean size), and too low in each. On the same structures the error was 0.26 eV (77%) in HSE06-D3(BJ), 0.21 eV (62%) in rev-vdW-DF2, 0.19 eV (57%) in RPBE. An apparent activation energy of sticking is only a rough measure of the saddle's energy from the gas. RPBE has no dispersion term, so can put a state that dispersion binds, as it does a large adsorbed molecule, far too high. The methods' agreement is therefore also counted without it."], "members": [{"member": "GaAs, at a threefold atom at the trench's edge and the dimer atom that it bears (bare Ga and bare As)", "r²SCAN+rVV10": -0.64, "HSE06-D3(BJ)": -0.79, "rev-vdW-DF2": -0.54, "RPBE": 0.2, "ωB97M-V": -0.66}, {"member": "InAs, at a threefold atom at the trench's edge and the dimer atom that it bears (bare In and bare As)", "r²SCAN+rVV10": -0.83, "HSE06-D3(BJ)": -0.92, "rev-vdW-DF2": -0.56, "RPBE": 0.25}], "agreement": {"margin": 0.03, "all methods but RPBE": {"on_each_member's_sign": {"agree": 2, "disagree": 0}, "on_each_pair's_order": {"agree": 0, "disagree": 0, "too_close_to_tell": 1}}, "all methods": {"on_each_member's_sign": {"agree": 0, "disagree": 2}, "on_each_pair's_order": {"agree": 0, "disagree": 1}}, "HSE06-D3(BJ) against r²SCAN+rVV10": {"on_each_member's_sign": {"agree": 2, "disagree": 0}, "on_each_pair's_order": {"agree": 1, "disagree": 0}, "mean_difference": -0.12, "mean_absolute_difference_as_percent_of_the_mean_size": 16.3, "mean_absolute_difference_in_changes_between_members_as_percent_of_their_mean_size": 31.6}, "rev-vdW-DF2 against r²SCAN+rVV10": {"on_each_member's_sign": {"agree": 2, "disagree": 0}, "on_each_pair's_order": {"agree": 0, "disagree": 0, "too_close_to_tell": 1}, "mean_difference": 0.185, "mean_absolute_difference_as_percent_of_the_mean_size": 25.2, "mean_absolute_difference_in_changes_between_members_as_percent_of_their_mean_size": 89.5}, "RPBE against r²SCAN+rVV10": {"on_each_member's_sign": {"agree": 0, "disagree": 2}, "on_each_pair's_order": {"agree": 0, "disagree": 1}, "mean_difference": 0.96, "mean_absolute_difference_as_percent_of_the_mean_size": 130.6, "mean_absolute_difference_in_changes_between_members_as_percent_of_their_mean_size": 126.3}}}, {"quantity": "the reaction energy, in eV", "methods_and_checks": ["Plane-wave PAW DFT on slabs in the DFT code, with no zero-point terms. A learned potential proposed the structures, r²SCAN+rVV10 converged them, and any other method is a single point on those. This sort of step missed our check against measurements. Against 3 measured activation energies of hydrides' and HCl's sticking on Si(001) and Ge(001), with zero-point terms added and the lowest of our mechanisms for each, r²SCAN+rVV10 was off by 0.33 eV on average (98% of their mean size), and too low in each. On the same structures the error was 0.26 eV (77%) in HSE06-D3(BJ), 0.21 eV (62%) in rev-vdW-DF2, 0.19 eV (57%) in RPBE. An apparent activation energy of sticking is only a rough measure of the saddle's energy from the gas. RPBE has no dispersion term, so can put a state that dispersion binds, as it does a large adsorbed molecule, far too high. The methods' agreement is therefore also counted without it."], "members": [{"member": "GaAs, at a threefold atom at the trench's edge and the dimer atom that it bears (bare Ga and bare As)", "r²SCAN+rVV10": -1.53, "HSE06-D3(BJ)": -1.73, "rev-vdW-DF2": -1.24, "RPBE": -0.39, "ωB97M-V": -1.56}, {"member": "InAs, at a threefold atom at the trench's edge and the dimer atom that it bears (bare In and bare As)", "r²SCAN+rVV10": -1.18, "HSE06-D3(BJ)": -1.38, "rev-vdW-DF2": -0.92, "RPBE": -0.15}], "agreement": {"margin": 0.03, "all methods but RPBE": {"on_each_member's_sign": {"agree": 2, "disagree": 0}, "on_each_pair's_order": {"agree": 1, "disagree": 0}}, "all methods": {"on_each_member's_sign": {"agree": 2, "disagree": 0}, "on_each_pair's_order": {"agree": 1, "disagree": 0}}, "HSE06-D3(BJ) against r²SCAN+rVV10": {"on_each_member's_sign": {"agree": 2, "disagree": 0}, "on_each_pair's_order": {"agree": 1, "disagree": 0}, "mean_difference": -0.2, "mean_absolute_difference_as_percent_of_the_mean_size": 14.8, "mean_absolute_difference_in_changes_between_members_as_percent_of_their_mean_size": 0.0}, "rev-vdW-DF2 against r²SCAN+rVV10": {"on_each_member's_sign": {"agree": 2, "disagree": 0}, "on_each_pair's_order": {"agree": 1, "disagree": 0}, "mean_difference": 0.275, "mean_absolute_difference_as_percent_of_the_mean_size": 20.3, "mean_absolute_difference_in_changes_between_members_as_percent_of_their_mean_size": 8.6}, "RPBE against r²SCAN+rVV10": {"on_each_member's_sign": {"agree": 2, "disagree": 0}, "on_each_pair's_order": {"agree": 1, "disagree": 0}, "mean_difference": 1.08, "mean_absolute_difference_as_percent_of_the_mean_size": 80.1, "mean_absolute_difference_in_changes_between_members_as_percent_of_their_mean_size": 31.4}}}]}